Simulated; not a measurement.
{"formula": "GaAlO3", "space_group": "C2/m", "property": "point defect", "of": {"defect": "interstitial Ga"}, "method": {"name": "r²SCAN supercell at one k-point, searched from several starting structures in PBEsol, corrected for its size, and set against HSE06's band edges, with the energies of the states that are stable or nearly so from a larger supercell of 190 atoms", "program": "VASP 6.6.1, with our DFT code for the band edges and the permittivity, and pydefect 0.10.1 for the correction", "known_error": "This sort of defect wasn't checked systematically, but donors' levels deeper than 0.1 eV were 0.4 eV from measured ones on average, and anion vacancies' 0.6 eV; formation energies were 0.5 eV off for Schottky and Frenkel pairs, nearly all in halides, and a like calculation of neutral oxygen vacancies was 0.8 eV off; those tests had no larger supercell."}, "notes": ["Charges from +3 to +1 were calculated, in a supercell of 100 atoms whose images lie 10.3 Å apart. There, at one mean-value k-point, away from Γ, VASP relaxed 23 defect structures with PBEsol, and then, with r²SCAN, the best at each charge that the defect held. A relaxation stops, often at its first step in the second functional, once it is predicted to gain under 4 meV more in the first or 8 meV in the second, and that gain is counted. One that runs out of steps may have up to 50 meV left. The size correction (after Kumagai and Oba) uses a static permittivity of 8.4 to 11.1 by axis.", "The remaining notes are on the crystal's structure and ground state.", "The gap in r²SCAN is typically 20 to 30% too narrow, by our tests."], "caution": "Some of these results are doubtful; see the notes after them.", "values": {"host_band_gap_eV": 5.14, "stable_charges": [3, 1], "further_charges_may_be_stable": true, "transition_levels": [{"charges": "+3/+1", "above_valence_band_eV": 3.34, "below_conduction_band_eV": 1.79}], "formation_energy_with_fermi_level_at_valence_band_top_eV": {"+3": -4.22, "+2": -0.84, "+1": 2.47}, "formation_energy_with_fermi_level_in_mid_gap_eV": 3.49, "growth_for_these_energies": {"favours_the_defect": "most", "chemical_potentials_from_elements_at_0_K_eV": {"Ga": -0.18}, "in_equilibrium_with": ["solid Ga₂O₃ from the Materials Project", "solid GaO from our own calculations"]}, "opposite_growth": {"chemical_potentials_from_elements_at_0_K_eV": {"Ga": -3.57}, "in_equilibrium_with": ["O₂ gas at 1000 K and 1 bar", "solid Ga₂O₃ from the Materials Project"], "adds_to_formation_energy_eV": 3.39}, "capture_of_a_carrier": {"charge_before": 1, "captures": "hole", "zero_phonon_line_eV": 3.31, "relaxation_energy_eV": 1.31, "mean_phonon_energy_meV": 74, "huang_rhys_factor": 17.7, "classical_barrier_to_nonradiative_capture_eV": 0.76, "emission_peak_if_radiative_eV": 2.0, "emission_width_at_300_K_eV": 0.78}}, "structure": {"cell": {"a": 12.003, "b": 2.954, "c": 5.724, "beta": 104.26}, "sites": [["Ga", "4i", 0.0915, 0, 0.2969], ["Al", "4i", 0.3399, 0, 0.1816], ["O", "4i", 0.1651, 0, 0.6174], ["O", "4i", 0.1751, 0, 0.0611], ["O", "4i", 0.4988, 0, 0.2409]], "relaxed_in": "r²SCAN", "starting_structure": "an ordered model of a disordered alloy, made by putting other elements into a structure from the Materials Project or the Crystallography Open Database and relaxing it with the learned potential PET-OMat"}, "ground_state": {"method": "r²SCAN", "program": "our DFT code", "energy_above_hull_meV_per_atom": 2, "magnetic_order": "none"}, "notes_on_the_results": {"notes": ["Aligned by the mean electrostatic potential, HSE06's valence-band top lies 0.88 eV below r²SCAN's, and its conduction-band bottom 0.28 eV above r²SCAN's, whose gap is 3.97 eV with the supercell's settings. Unless it is said below, a deep level stays put while those edges move, so its depth changes by that edge's shift.", "With r²SCAN, VASP also relaxed the states that are stable or nearly so in a larger supercell, of 190 atoms whose images lie 13.1 Å apart, and corrected them likewise. That changed their energies by +0.04 eV at +3, +0.03 eV at +2 and −0.05 eV at +1. The results include those changes, while the structures, the relaxation that follows a capture and any other state's energy are the first cell's. Counting from the valence-band top, the first cell alone gave (+3/+2) at 3.38 eV; (+2/+1) at 3.39 eV; (+1/0) shallow, about 0.053 eV from the conduction-band bottom by a hydrogen-like model. Not all of that is settled.", "The level (+3/+1) takes more than one electron at once, but there the charge +2 lies 0.03 eV higher, so near that a negative U isn't shown.", "At a charge of +3, it has 6 O at 1.90 to 2.26 Å, and 2 Ga atoms have moved 1.3 Å away from it. At a charge of +1, it has 4 O at 1.83 to 2.07 Å, and one Ga atom has moved 1.5 Å away from it.", "These energies put the crystal 2 meV per atom above its competing phases of other formulas, which is within the functional's error, so it is taken as level with them, which narrows the chemical potentials' range or fixes them. From its element at 0 K, whatever else that would form, it costs 0.18 eV less.", "At a charge of +1 the defect can capture a hole from the valence-band top, which frees 3.31 eV. The atoms then move, by 3.0 amu^½ Å in mass-weighted distance, and give 1.31 eV to phonons, so the emission peaks at 2.00 eV. Of that relaxation, 0.35 eV is the correction for the cell's size, mostly for the ions' polarisation beyond it. The motion and its forces are only those within the cell. By the forces that set off that motion, the phonons' mean energy is 74 meV, and so the Huang–Rhys factor is 18. That makes the band 0.74 eV wide at half its height in the cold, and 0.78 eV at 300 K. The two states' parabolas cross 0.76 eV up, which is the classical barrier to capture without light. Any error in HSE06's gap passes into these energies. This capture is at the level (+2/+1), 3.31 eV above the valence-band top and 1.83 eV below the conduction-band bottom. That isn't among the levels above, since the state at a charge of +2 misses being stable by 0.03 eV where it comes nearest. In that state, with one unpaired electron and 39% of the atoms' spin on one Ga, it has 6 O at 1.83 to 2.20 Å, and one Ga atom has moved 1.4 Å away from it. Stiff modes rule the phonons' mean energy, so the Huang–Rhys factor is a lower bound. The hole is taken from its band's edge, though by this method it first traps itself in this crystal, by 0.63 eV, which would lower the zero-phonon line by as much. In our tests in GaN, this method's emission peaks were 0.15 to 0.9 eV too low.", "No run was made at a negative charge, since the search stops where PBEsol shows no level of the defect's own for more electrons, so such a state isn't ruled out. No search was made for a distortion that traps its electron on the host's atoms, and one so light is taken to stay free.", "No charge more negative than +1 was calculated. The defect may rearrange again to take more carriers, so which of those are stable isn't known.", "These numbers aren't settled, and are only for information. With the Fermi level at the valence-band top, the formation energy came out at 7.56 eV at a charge of 0. Counted from the valence-band top, the runs put the level (+1/0) at 5.08 eV.", "O₂ is taken as no richer than at 1000 K and 1 bar, and all else is at 0 K. With the Fermi level less than 1.41 eV above the valence-band top its energy is below zero, so it would form until it had pushed the Fermi level back.", "The size correction reaches 2.0 eV in the first supercell, so the energy at a charge of +3 is less sure. Each charge's spin was chosen at a k-point that splits degenerate levels, and in PBEsol unless another came close there, so a higher one may be the true one. Only its likeliest places were calculated, so a lower one may have been missed. Only the nearest neighbours are listed, so longer bonds may be left out. HSE06 often makes so wide a gap too narrow, by a few tenths of an eV or, in the widest, by over 2 eV, so levels may lie further from one edge or both than is given, and one just inside the true gap may be missed. The edges' error also passes into the formation energies of charged states, and of those with a shallow or localised carrier."]}, "run_times": {"this_property": ["Our DFT code, r²SCAN single point (10 atoms, 96 k-points): 6 s on 4 vCPUs (AMD EPYC).", "Our DFT code, HSE06 single point with band energies (10 atoms, 80 k-points, bands at 3 k-points): 32 s on 16 vCPUs (AMD EPYC).", "Our DFT code, r²SCAN single point with band energies (10 atoms, 200 k-points, bands at 4 k-points): 9 s on 4 vCPUs (AMD EPYC).", "Our DFT code, r²SCAN DFPT Γ-point phonons, permittivity and Born charges with their ground state (10 atoms, 96 k-points, further k-points of its own for the field's response): 14 s on 16 vCPUs (AMD EPYC).", "pydefect, finite-size charge corrections, 31 runs: 1 to 4 s each on 4 vCPUs, summing to 76 s.", "Its runs, timed or not, include those on the perfect crystal, and any on an element, but not those behind its hull of competing phases."]}}